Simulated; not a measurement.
{"property": "binding of a point defect to a dislocation", "host": "SiC", "host_structure": "4H", "dislocation": "basal 90° Shockley partial", "burgers_vector": "1/3⟨1-100⟩, 1.78 Å long", "line": "⟨11-20⟩", "glide_plane": "(0001)", "core": "Si core", "form": "glide set, with the single-period reconstruction, which in r²SCAN lies 0.08 eV/Å above the lowest form found", "defect": "interstitial He", "series": ["Interstitials at the basal 90° Shockley partial (Si core; single period) in 4H-SiC, by defect", "Interstitial He at the dislocations of 4H-SiC, by dislocation"], "definition": "The defect's energy in the perfect crystal less that at its best place found at the core, each over the same cell without it, so that a positive value means attraction. The defect is defined by the atoms added and removed, and may take any shape. The main value has the Fermi level at the middle of each method's own gap, and on each side the charge that HSE06 makes stable there, among those found. The cores' own bands keep their filling.", "cell": "A periodic cell of 896 atoms, 12.3 Å long along the line, has two straight dislocations of opposite sign, joined by a ribbon of single Shockley stacking fault. Each lies 19 Å from the nearest other, and the cell was strained to cancel its mean stress, except along the line. The two cores are chemically unlike. One dislocation takes the defect.", "method": "Plane-wave PAW DFT in our DFT code, at 0 K, with no vibrations or spin–orbit coupling. Every run has a cutoff of 330 eV (the middle of its fade, and below the program's default for many elements) and Gaussian smearing of 0.01 eV. r²SCAN relaxed the structures, at its own lattice. The values in HSE06 and a dielectric-dependent r²SCAN hybrid (15.1% exact exchange, which is 1/ε∞ in r²SCAN) are single points on those. Each supercell's energy follows our DFT code's search for lower electronic states, magnetic ones included. The reference is a perfect supercell of 896 atoms with the same length along the line. Forces are under 0.02 eV/Å, at the k-point (¼, ¼, ¼). Charged cells have Kumagai and Oba's correction, with r²SCAN's static permittivity (a mean of 10.0), and the two cells are aligned by the potential at the atoms farthest from the cores. A charge counts only where our own test finds its carriers bound to the defect, and not spread through the cell or along a core. A carrier that only a hybrid's own relaxation would trap is missed.", "search": "At the core the learned potential PET-MAD made 96 relaxations, from unlike hollows and other places and from random leaps. At each charge of the main search another learned potential relaxed 76 starts. DFT relaxed 19 structures: the lowest of those, and at other charges its own lowest and some with a bond opened. The perfect crystal was searched likewise, with 2 in DFT.", "known_errors": "This kind of calculation missed its small check against measurements. In Si, r²SCAN binds neutral O 44% and neutral B 90% more strongly than measured, and neutral Au 53% more weakly, though measurements average over sites. A weaker check of sites, mostly against images of nitride alloys, passed with 9 of 10: in eight cases in GaN, AlN and diamond (four from one experiment) r²SCAN puts the solute on the observed side of the core, as its size alone would, and in GaN it picks the dislocation that gathers more Al, but not the one that gathers more Mg. Binding energies in other hosts, and the charge levels, are unchecked. In 15 repeats, a cell with 1.8 times the atoms changed r²SCAN's binding by 0.025 eV (3%) on average, and by up to 0.08 eV (20%) for a charged dopant in GaAs. In 5, a longer line changed it by 0.016 eV (1%) on average. In 29 random cases, two searches from different seeds, one twice as wide and neither with exchanges of atoms, gave main values within 0.05 eV in 25. For a vacancy and an interstitial in SiC they differed by 0.6 and 0.7 eV (19 and 66%). In 6 cases the energy at some charge differed by over 0.1 eV, so the other charges and the levels are less sure. On 67 bindings in 14 semiconductors, r²SCAN in VASP differed by 0.024 eV (2%) on average, and at most by 0.18 eV (43%), for Cu in InP. That leaves out five in which VASP ended in another spin state, and those in which it gave no value. In 58 tests of r²SCAN, PBEsol and RPBE on small cells, these settings gave forces within 0.5% of those at 600 eV with the default cores.", "doubts": ["Some of these results are doubtful; see the notes after them."], "charge": {"at_the_core": 0, "in_the_perfect_crystal": 0}, "binding_energy_eV": {"r²SCAN": 0.61, "HSE06": 0.59, "dielectric-dependent r²SCAN hybrid": 0.61}, "agreement": "All find attraction. They span 0.02 eV, or 3% of their mean size.", "by_charge": {"+2": {"r²SCAN at the core": "6 Si + 5 C at 2.13–2.62 Å, 0.0 μB, but not stable while the clean core is neutral, so the core itself may hold these carriers", "r²SCAN in the perfect crystal": "not calculated"}, "+1": {"r²SCAN at the core": "6 Si + 5 C at 2.13–2.60 Å, 1.0 μB, but not stable while the clean core is neutral, so the core itself may hold these carriers", "r²SCAN in the perfect crystal": "not calculated"}, "0": {"r²SCAN at the core": "6 Si + 5 C at 2.13–2.60 Å, 0.0 μB", "r²SCAN in the perfect crystal": "6 Si + 6 C at 2.01–2.46 Å, 0.0 μB", "binding_eV": {"r²SCAN": 0.61, "HSE06": 0.59}}, "−1": {"r²SCAN at the core": "6 Si + 5 C at 2.13–2.62 Å, 1.0 μB, but not stable while the clean core is neutral, so the core itself may hold these carriers", "r²SCAN in the perfect crystal": "not calculated"}, "−2": {"r²SCAN at the core": "6 Si + 5 C at 2.12–2.65 Å, 0.0 μB, but not stable while the clean core is neutral, so the core itself may hold these carriers", "r²SCAN in the perfect crystal": "not calculated"}}, "charge_levels": {"about": "Transitions between the charges that count, in eV above the perfect crystal's valence edge, so with no shallow, hydrogen-like ones. HSE06 has only the charges that r²SCAN makes stable, or nearly so, in or near its gap, at the core or in the crystal. The core's are given only within the window in which the clean core stays neutral, as judged by the clean array's bands and by opening a bond to trap two carriers.", "r²SCAN": {"crystal's_gap": 2.61, "in_the_perfect_crystal": "none found", "window": [0.51, 2.07], "at_the_core": "none found", "binding_eV_with_the_Fermi_level_at_the_window's_ends": [0.61, 0.61]}, "HSE06": {"crystal's_gap": 3.14, "in_the_perfect_crystal": "none found", "window": [0.76, 2.61], "at_the_core": "none found", "binding_eV_with_the_Fermi_level_at_the_window's_ends": [0.59, 0.59]}}, "by_place": {"about": "r²SCAN's binding at each unlike place that it relaxed, with the charge 0 there and in the perfect crystal.", "columns": ["x from the core's middle (Å)", "y", "the clean site's volume (% over the crystal's)", "nearest atoms", "binding (eV)"], "rows": [[2.4, -0.8, 2.9, "6 Si + 5 C at 2.13–2.60 Å", 0.61], [-0.4, -1.0, 7.4, "4 Si + 4 C at 2.00–2.38 Å", 0.34], [-0.6, -3.5, 8.1, "6 Si + 6 C at 2.06–2.57 Å", 0.31], [2.5, -1.1, 3.5, "4 Si + 5 C at 1.94–2.38 Å", -0.03], [-3.0, 1.4, 0.8, "4 Si + 5 C at 1.94–2.42 Å", -0.26]]}, "structures_in_r²SCAN": {"about": "Of the main states. Atoms are given in Å from the guest, with z along the line, and at the core y normal to (0001). The crystal's nearest neighbours are 1.89 Å apart. An interstitial's clean site is the six nearest atoms of the clean cell. A Löwdin charge depends on its basis, and suits only a comparison of the two places.", "clean_core": {"period_ang": 3.08, "in_6.16_ang_of_line": {"rings_of_3_4_5_or_7_atoms": {"5": 2, "7": 6}, "atoms_without_their_four_usual_neighbours": {"Si bonded to 3 C and 1 Si": 4}}, "shortest_and_longest_bonds_ang": {"Si–C": [1.84, 2.02], "Si–Si": [2.39, 2.39]}, "least_and_greatest_bond_angle_deg": [95, 134]}, "at_the_core": {"ang_from_the_core's_middle": 2.5, "side": "away from the extra half-plane (stretched)", "clean_site's_Voronoi_volume_percent_over_the_crystal's": 2.9, "electron's_potential_energy_at_the_clean_site_over_the_far_atoms'_eV": 0.0, "nearest_atoms": "6 Si + 5 C at 2.13–2.60 Å", "host_atoms_that_moved_over_0.3_bonds": 2, "Lowdin_charge_e": 0.09, "moment_added_to_the_cell_muB": 0.0, "atoms": ["He 0.00 0.00 0.00", "Si 1.80 -1.13 -0.17", "Si -1.27 -1.09 1.34", "C -0.58 0.79 -1.95", "C 2.04 0.78 -0.20", "Si -1.53 1.56 -0.54", "C -1.77 0.76 1.19", "C 0.74 -1.66 1.37", "Si -0.98 -1.08 -1.80", "Si 1.37 1.54 1.43", "Si 1.23 1.39 -1.80", "C 0.83 -1.75 -1.73", "C -2.06 -1.69 -0.26", "Si -0.73 1.57 2.49"]}, "in_the_perfect_crystal": {"nearest_atoms": "6 Si + 6 C at 2.01–2.46 Å", "host_atoms_that_moved_over_0.3_bonds": 0, "Lowdin_charge_e": 0.11, "moment_added_to_the_cell_muB": 0.0, "relaxation_volume_from_the_cell's_pressure_ang3": 3.5, "atoms": ["He 0.00 0.00 0.00", "Si -0.91 -0.85 1.58", "Si -0.91 -0.85 -1.58", "Si 1.82 -0.85 0.00", "C -0.90 1.06 1.56", "C -0.90 1.06 -1.56", "C 1.81 1.06 0.00", "C 0.89 -1.47 1.55", "C 0.89 -1.47 -1.55", "C -1.79 -1.47 0.00", "Si 0.89 1.69 1.55", "Si 0.89 1.69 -1.55", "Si -1.79 1.69 0.00"]}}, "notes_on_the_results": {"doubts": ["With the guest taken out again, the dislocation relaxed up to 0.33 eV below the clean cell in r²SCAN. In every method such a fall is taken off the binding of each state whose core has changed in that way, which for the main one is 0.33 eV in r²SCAN, 0.34 eV in HSE06 and 0.36 eV in the dielectric-dependent r²SCAN hybrid. A state that is only about halfway there is unsure by the whole fall, and a level includes any difference between its two charges' falls."]}, "run_times": ["r²SCAN relaxation of the host alone in the dipole's cell, with a search for lower electronic states, in our DFT code (896 atoms): 529 s on 32 vCPUs (AMD EPYC).", "a search of a defect's sites and shapes, with the learned potential PET-MAD, 2 runs (896 atoms): 390 to 495 s each on 16 vCPUs (AMD EPYC).", "r²SCAN relaxation of the defect in the dipole's cell, with a search for lower electronic states, in our DFT code, 19 runs (897 atoms): 32 to 92 s each on one H100.", "relaxations with a learned potential, and not DFT, 8 runs (897 atoms): 14 to 32 s each on one shared H100.", "r²SCAN relaxation of the host after the guest has left, in the dipole's cell, with a search for lower electronic states, in our DFT code, 5 runs (896 atoms): 32 to 36 s each on one H100.", "HSE06 single point of the defect in the dipole's cell, with a search for lower electronic states, in our DFT code, 6 runs (897 atoms): 61 to 65 s each on one H100.", "HSE06 single point of the host alone in the dipole's cell, with a search for lower electronic states, in our DFT code (896 atoms): 61 s on one H200.", "HSE06 single point of the host after the guest has left, in the dipole's cell, with a search for lower electronic states, in our DFT code (896 atoms): 60 s on one H100.", "r²SCAN relaxation of carriers that the clean core traps, in the dipole's cell, with a search for lower electronic states, in our DFT code, 2 runs (896 atoms): 951 to 1,239 s each on 32 vCPUs (AMD EPYC).", "HSE06 single point of carriers that the clean core traps, in the dipole's cell, with a search for lower electronic states, in our DFT code (896 atoms): 58 s on one H100.", "dielectric-dependent r²SCAN hybrid single point of the defect in the dipole's cell, with a search for lower electronic states, in our DFT code (897 atoms): 87 s on one H100.", "dielectric-dependent r²SCAN hybrid single point of the host alone in the dipole's cell, with a search for lower electronic states, in our DFT code (896 atoms): 83 s on one H100.", "dielectric-dependent r²SCAN hybrid single point of the host after the guest has left, in the dipole's cell, with a search for lower electronic states, in our DFT code (896 atoms): 85 s on one H100.", "r²SCAN relaxation of the host alone in the perfect supercell, with a search for lower electronic states, in our DFT code (896 atoms): 455 s on 32 vCPUs (AMD EPYC).", "r²SCAN relaxation of the defect in the perfect supercell, with a search for lower electronic states, in our DFT code, 2 runs (897 atoms): 31 s each on one H100.", "HSE06 single point of the defect in the perfect supercell, with a search for lower electronic states, in our DFT code (897 atoms): 62 s on one H100.", "HSE06 single point of the host alone in the perfect supercell, with a search for lower electronic states, in our DFT code (896 atoms): 61 s on one H200.", "dielectric-dependent r²SCAN hybrid single point of the defect in the perfect supercell, with a search for lower electronic states, in our DFT code (897 atoms): 87 s on one H100.", "dielectric-dependent r²SCAN hybrid single point of the host alone in the perfect supercell, with a search for lower electronic states, in our DFT code (896 atoms): 88 s on one H100."]}